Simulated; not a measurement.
{"material": "amorphous Ge₃₄S₃₆Te₃₀", "nominal_atomic_percent": {"Ge": 34.0, "S": 36.0, "Te": 30.0}, "how_its_cells_were_made": "A learned potential (a NEP) cooled 6 melts of about 100 atoms (starting temperature 1200 K) at 0.7 K/ps, under 0.3 GPa, and another, PET-MAD, annealed them. VASP, in r²SCAN+rVV10 without spin, then relaxed each glass's atoms and volume at 0 K. The melts were cooled under a load, which was chosen to bring six trial glasses near their measured densities. So fast a quench leaves more disorder than a real glass has, and the composition may really crystallise or unmix.", "cell": "Number 1 of 6. One cell's values scatter about the glass's.", "atoms_in_the_cell": {"Ge": 34, "S": 36, "Te": 30}, "structure": {"method": "A learned potential's quench, last relaxed in r²SCAN+rVV10 by our DFT code.", "cubic_cell_side_angstrom": 14.394, "positions_angstrom": {"Ge": [[13.29, 9.17, 6.98], [4.01, 8.33, 2.77], [3.23, 0.54, 14.3], [4.34, 7.57, 13.09], [1.52, 6.19, 10.96], [11.57, 5.06, 8.45], [8.14, 7.41, 8.88], [13.04, 13.73, 10.45], [1.44, 3.46, 4.99], [7.99, 1.29, 9.89], [0.77, 12.86, 13.07], [1.2, 12.24, 5.1], [2.66, 7.82, 6.53], [6.25, 7.28, 5.98], [6.32, 12.67, 9.86], [10.12, 6.23, 3.61], [7.17, 0.95, 3.06], [1.61, 12.04, 9.5], [4.58, 4.17, 6.62], [8.45, 4.51, 10.83], [4.81, 12.15, 1.9], [10.25, 14.18, 1.83], [11.15, 2.42, 10.62], [7.01, 10.09, 0.28], [12.19, 9.24, 2.0], [4.13, 11.7, 12.42], [3.35, 3.75, 13.04], [1.73, 5.77, 1.02], [4.34, 10.45, 7.66], [12.69, 12.02, 7.59], [12.84, 12.0, 0.98], [7.23, 4.25, 4.4], [13.9, 4.95, 5.61], [12.8, 7.28, 8.56]], "S": [[4.99, 13.0, 14.1], [14.03, 10.63, 8.69], [12.53, 11.39, 3.07], [6.37, 10.82, 8.6], [13.22, 10.02, 0.06], [9.34, 4.63, 4.98], [4.33, 13.2, 10.74], [1.93, 0.17, 12.36], [11.0, 12.95, 0.12], [11.41, 13.08, 9.06], [6.44, 3.03, 6.11], [3.35, 4.61, 4.79], [6.69, 11.09, 2.35], [12.26, 0.92, 11.81], [7.93, 12.3, 11.35], [9.96, 1.76, 8.85], [13.39, 12.09, 11.92], [5.18, 6.14, 7.6], [0.23, 13.34, 0.78], [0.49, 14.13, 9.34], [9.74, 3.23, 12.16], [8.3, 7.84, 6.59], [9.26, 5.15, 8.76], [12.56, 4.07, 10.21], [11.49, 10.47, 6.48], [6.08, 6.15, 4.05], [13.79, 13.27, 6.14], [3.45, 4.37, 0.83], [4.62, 1.95, 13.05], [2.01, 7.09, 2.77], [6.78, 3.18, 10.12], [2.06, 11.01, 12.8], [6.94, 3.15, 2.48], [2.96, 8.97, 8.58], [8.1, 0.07, 1.22], [6.84, 14.37, 8.5]], "Te": [[3.31, 3.04, 8.56], [10.36, 8.86, 9.41], [2.75, 10.62, 2.04], [13.15, 0.93, 3.75], [9.04, 8.64, 3.69], [4.82, 5.44, 11.66], [9.49, 9.13, 1.02], [12.11, 3.34, 6.55], [0.75, 9.5, 5.17], [0.72, 5.97, 7.75], [4.72, 14.36, 3.29], [13.95, 4.34, 1.22], [8.67, 0.67, 5.14], [1.19, 1.97, 2.85], [1.52, 1.75, 6.93], [12.56, 6.91, 4.4], [3.07, 12.7, 7.22], [8.19, 0.17, 12.2], [5.8, 7.52, 0.82], [4.96, 9.5, 5.3], [11.29, 2.17, 2.11], [8.01, 6.61, 12.25], [12.29, 6.38, 0.14], [10.3, 13.02, 4.17], [9.99, 5.3, 1.16], [1.05, 3.67, 11.9], [13.75, 7.9, 10.9], [5.21, 9.5, 11.57], [1.73, 7.58, 13.47], [10.7, 7.31, 11.75]]}}, "density": {"method": "The volume that VASP's r²SCAN+rVV10 gave after the learned potential's quench.", "known_error": "It was about 4% under the measured density in 32 chalcogenide glasses and films.", "g_per_cm3": 4.15}, "thermal_conductivity": {"method": "Calculated by the harmonic theory of Allen and Feldman, in r²SCAN+rVV10 without spin, by our plane-wave PAW DFT code. That relaxed the cell's atoms again at its volume, to 0.003 eV/Å, and found its force constants by perturbation theory, at 300 eV and Γ. They were interpolated to 4×4×4 wavevectors, with the long-ranged forces of the Born charges. A mode's diffusivity sums its couplings to the others by the heat flux, and we gave that sum's delta function a Gaussian's standard deviation of 0.46 meV, which is four spacings of the lower half of the modes. The modes have Bose–Einstein statistics, and the structure is frozen at every temperature. Anharmonicity, the long free paths of sound waves, any electrons' heat and a film's interfaces are left out.", "known_error": "It usually reads low, and it failed its check on changes. For about 35 chalcogenide glasses and films at room temperature, it gave a median of about 0.75 of the measured value, and 0.6 to 1.15 for eight in ten. Most bulk selenides read about 0.7, as did Ge₂Sb₂Te₅, the best-measured film, while one laboratory's films and two Te-rich glasses mostly read high. It followed the changes among bulk Ge–Ga–Se glasses, but among like tellurides it did worse than assuming none. Other temperatures are unchecked, and many such glasses soften or crystallise below 600 K.", "at_300_k_w_per_m_k": 0.149, "along_x_y_and_z_at_300_k_w_per_m_k": [0.168, 0.162, 0.117], "by_temperature_w_per_m_k": {"100 K": 0.129, "150 K": 0.139, "200 K": 0.145, "250 K": 0.147, "300 K": 0.149, "400 K": 0.151, "500 K": 0.152, "600 K": 0.152}}, "dielectric_response": {"method": "Perturbation theory in r²SCAN+rVV10 by our DFT code, on one shifted k-point, with the ions' part from the harmonic modes at Γ. One soft mode can dominate that part in a cell.", "known_error": "These weren't checked against measurements, and defect levels in a quenched cell's gap can inflate them. In 99 chalcogenide cells the electronic constant was a median 6% above that of a method in VASP, and the static one 9%. In this cell, the program warned that the k-points may be too few for this response.", "electronic_dielectric_constant": 9.18, "static_dielectric_constant": 14.1, "mean_born_charges_e": {"Ge": 2.41, "S": -1.79, "Te": -0.58}}, "run_times": ["r²SCAN+rVV10 relaxation, perturbation theory with a field and Allen–Feldman sums in our DFT code (100 atoms): 800 s on 16 vCPUs (AMD EPYC)."]}